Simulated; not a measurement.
{"formula": "Tl3ScU2Se6", "space_group": "C2/m", "property": "magnetic ordering temperature, exchange couplings and magnons", "method": {"name": "r²SCAN linear response, with a classical Monte Carlo", "program": "The DFT code and UppASD 6.0.2", "known_error": "Our tests had too few crystals with such spins to give its error."}, "notes": ["These values belong to the calculated collinear order, which may well not be the real one, and another order would have others.", "The spins are turned slightly, with all the electrons free to relax, and the energy is mapped on E = −Σ J e·e over pairs of unit vectors, so a positive J favours parallel spins.", "The response is on a k-mesh of 60 points, with 252 empty bands and a smearing of 0.05 eV.", "The Curie–Weiss temperature is much rougher than an ordering temperature, and can have the wrong sign where couplings compete.", "With the same couplings, quantum spins S would have mean-field and Curie–Weiss temperatures (S + 1)/S times as large as these classical ones.", "The remaining notes are on the crystal's structure and ground state.", "A partly filled 5f shell has several states in r²SCAN, and a calculation can end in one that is up to 0.1 eV per atom above the lowest, with another gap and another ranking of the magnetic orders.", "The ground state's moments on uranium are the spins alone, without the orbital moments that spin–orbit coupling brings. The real moments on uranium, and their order, may be quite different, or they may vanish.", "r²SCAN puts the filled 5f levels of uranium too high and the empty ones too low, so the real gap may be much wider than r²SCAN's.", "With spin–orbit coupling a gap in r²SCAN+rVV10 is usually too narrow, so it needn't be nearer the real one than the gap without.", "r²SCAN+rVV10 can choose the wrong magnetic order, or give one to a crystal that really has none."], "caution": "Some of these results are doubtful; see the notes after them.", "values": {"neel_temperature_K": null}, "structure": {"cell": {"a": 7.18, "b": 12.404, "c": 8.065, "beta": 107.21}, "sites": [["Tl", "2a", 0, 0, 0], ["Tl", "4g", 0, 0.3286, 0], ["Sc", "2d", 0, 0.5, 0.5], ["U", "4h", 0, 0.1656, 0.5], ["Se", "4i", 0.2548, 0, 0.7099], ["Se", "8j", 0.2253, 0.3424, 0.704]], "relaxed_in": "r²SCAN+rVV10", "starting_structure": "a calculated one from the Alexandria database"}, "ground_state": {"method": "r²SCAN+rVV10", "program": "dft", "energy_above_hull_meV_per_atom": 20, "magnetic_order": "antiferromagnetic"}, "notes_on_the_results": {"notes": ["Because of the f moments of U, none of the figures below is given as a value.", "In this calculation it is an insulator. Its spins are U 2.99 μB, with what they induce around them. Spin–orbit coupling is left out, and the functional describes the f moments of U badly, so what follows may be far from the truth.", "The chief couplings in meV, each with the first atom's number of such neighbours and how their spins lie: U–U +10.5 (1 at 4.11 Å, parallel), +9.3 (2 at 4.16 Å, half opposed), −0.14 (6 at 7.17 Å, 67% opposed), −0.15 to −0.08 (4 at 8.07 Å, 75% opposed), +0.44 (2 at 8.27 Å, opposed).", "All of one atom's couplings add up to: U +10.2 meV. In such a sum each counts as positive where it favours this order. The model fades them out between 7 and 14 Å, and each sum is of the faded ones, though the chief couplings are given whole. Pairs that the crystal's symmetry relates have different couplings in this order, which no Heisenberg model on a rigid lattice would give. The couplings are therefore averaged, and then add up to: U +9.92 meV. In the model, parallel spins lie 9.5 meV per spin below this order, with the structure held.", "Cooled in UppASD, the model ends in another collinear order, 10 meV per spin below this order. That gain is 67.1% of the cooled state's energy. In that state the U–U pairs at 4.16 Å that are opposed in this order have a mean cosine of +1.00, and the U–U pairs at 8.27 Å that are opposed in this order have a mean cosine of +1.00. That is for the averaged couplings. With those that were calculated, a small turn lowers this order's energy markedly, so a canted state or another order may lie lower.", "In a classical Monte Carlo (UppASD) the cooled state orders at 59 K, against 117 K in mean field. That state isn't the collinear order that was calculated. Couplings from small turns may not hold so far from the calculated order, so they suggest only that turning some spins would lower it. The Curie–Weiss temperature is +112 K for these classical spins.", "The remaining notes are on the crystal's structure and ground state.", "The ground state's band edges weren't searched for again with spin–orbit coupling, so its gap with that may be too wide."]}, "run_times": {"this_property": ["r²SCAN single point (24 atoms, 24 k-points, spin-polarised, light settings): 49 s on 16 vCPUs (Intel Xeon).", "r²SCAN single point with exchange couplings (24 atoms, 60 k-points, spin-polarised): 16 min on 32 vCPUs (AMD EPYC).", "UppASD, classical Heisenberg Monte Carlo temperature scan with the model's ground state (4 spins and 120 couplings per cell, supercells of some thousands of spins): 25 s on 16 vCPUs (Intel Xeon).", "Together these used 9.1 vCPU-hours."]}}